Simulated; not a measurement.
{"formula": "Y2Cu2Al3", "space_group": "C2/m", "property": "orbital make-up of the electronic states", "method": {"name": "r²SCAN, with Löwdin's projections of the states", "program": "our DFT code", "known_error": "In our tests on 61 crystals, our DFT code and VASP agreed within 0.05 eV on a centre and 1 point on a share nine times in ten, but another choice of orbitals often changes a share by 10 to 60% of itself, and typically moves a centre by 0.1 eV, or by 0.3 for an early metal's d and 0.7 for a metal's p."}, "notes": ["Our DFT code projects the states on free atoms' orbitals, made orthogonal by Löwdin's method, and our own script averages over energy, so counts and shares are approximate.", "A shell's centre is the mean energy of the middle 80% of its filled states, over all its element's atoms, and its marks are the means around their 10% and 90% points. Its count includes its share of the bonds, so a formally empty shell has one too.", "Energies are from the Fermi level, and states are counted down to −12 eV, or −17 for Y 4d and Al 3p. A shell may have gaps between its marks, so its centre is a mean and needn't be a level. Weight in a distant band can pull a mark far out, and the centre too.", "Densities of states are of both spins, and are converged to about 5%, except beside narrow peaks and in dips. Those at the Fermi level are averaged over about 0.1 eV, so beside a steep edge they take in its tail.", "The rest of the states lies in shells that aren't named, such as most elements' outer s, or in no orbital, as between the atoms. Most metals' empty p shells aren't projected on, so their neighbours' counts and shares take in part of that weight.", "The d shell of Y is wide enough to take in part of the neighbours' states, so its weight in the filled states and at the Fermi level can be too high."], "values": {"filled_shells": {"Y 4d": {"electrons_per_atom": 2.2, "centre_eV": -1.94, "lower_mark_eV": -5.5, "upper_mark_eV": -0.2}, "Cu 3d": {"electrons_per_atom": 9.7, "centre_eV": -3.66, "lower_mark_eV": -4.3, "upper_mark_eV": -2.9}, "Al 3p": {"electrons_per_atom": 2.5, "centre_eV": -2.86, "lower_mark_eV": -6.4, "upper_mark_eV": -0.5}}, "states_at_the_fermi_level_per_eV_per_atom": 0.41, "mean_states_per_eV_per_atom_in_ranges_from_the_fermi_level": {"−1.5 to 0 eV": 0.55, "−0.3 to 0 eV": 0.54, "0 to 0.3 eV": 0.4, "0 to 1.5 eV": 0.47}, "shares_at_the_fermi_level_percent": {"Y 4d": 50, "Al 3p": 31, "Cu 3d": 6, "the rest": 13}, "states_at_the_fermi_level_per_eV_per_atom_of_its_element": {"Y 4d": 0.71, "Cu 3d": 0.083, "Al 3p": 0.3}}, "structure": {"cell": {"a": 10.364, "b": 4.105, "c": 6.873, "beta": 117.02}, "sites": [["Y", "4i", 0.3574, 0, 0.219], ["Cu", "4i", 0.3593, 0, 0.7797], ["Al", "2a", 0, 0, 0], ["Al", "4i", 0.1286, 0, 0.437]], "relaxed_in": "r²SCAN", "starting_structure": "a calculated one from the Alexandria database"}, "ground_state": {"method": "r²SCAN", "program": "our DFT code", "energy_above_hull_meV_per_atom": 39, "magnetic_order": "none"}, "notes_on_the_results": {"notes": ["Within 1.5 eV of the Fermi level the density of states, per eV and atom and averaged over about 0.1 eV, is highest (0.66) at −0.30 eV. Within 1.5 eV of the Fermi level it is lowest (0.29) at the upper end of that range."]}, "run_times": {"this_property": ["Our DFT code, r²SCAN single point with density of states (7 atoms, 10×10×10 k-mesh, 19×19×19 k-mesh for the density of states): 50 s on 16 vCPUs (AMD EPYC)."]}}